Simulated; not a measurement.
{"formula": "GaAl4Sb5", "space_group": "Imm2", "property": "point defect", "of": {"defect": "Tm on Ga's site"}, "method": {"name": "HSE06 supercell at one k-point, with the atoms held where r²SCAN+rVV10 left them after a search in PBEsol, and corrected for its size, with the 4f electrons of Tm held in the core, as many as Tm³⁺ has", "program": "VASP 6.6.1, with our DFT code for the band gap and the permittivities, and pydefect 0.10.1 for the correction", "known_error": "This sort of defect wasn't checked systematically, but donors' levels deeper than 0.1 eV were 0.3 eV from measured ones on average, and anion vacancies' 0.5 eV; any level at which the 4f shell of Tm gains or loses an electron is missing, and so is any charge that needs one."}, "notes": ["Charges from +2 to −4 were calculated, in a supercell of 50 atoms whose images lie 10.7 Å apart. There, at one mean-value k-point, away from Γ, VASP relaxed 25 defect structures with PBEsol, and then, with r²SCAN+rVV10, the best at each charge that the defect held. A relaxation stops, often at its first step in the second functional, once it is predicted to gain under 4 meV more in the first or 8 meV in the second, and that gain is counted. One that runs out of steps may have up to 50 meV left. The size correction (after Kumagai and Oba) uses a static permittivity of 12.2 to 12.3 by axis.", "The 4f electrons of Tm are held in the core, so any band edge, level or trapping that they would bring is left out.", "An electron that might trap itself beside it wasn't sought. Only the nearest neighbours are listed, so longer bonds may be left out.", "The remaining notes are on the crystal's structure and ground state.", "The gap in r²SCAN+rVV10 is typically 20 to 30% too narrow, by our tests.", "With spin–orbit coupling a gap in r²SCAN+rVV10 is usually too narrow, so it needn't be nearer the real one than the gap without."], "values": {"host_band_gap_eV": 1.6, "stable_charges": [0], "transition_levels": []}, "structure": {"cell": {"a": 4.35, "b": 21.729, "c": 6.142}, "sites": [["Ga", "2a", 0, 0, 0], ["Al", "4d", 0, 0.1996, 0.0005], ["Al", "4d", 0, 0.4004, 0.0001], ["Sb", "2b", 0, 0.5, 0.7476], ["Sb", "4d", 0, 0.0994, 0.7503], ["Sb", "4d", 0, 0.2999, 0.7506]], "relaxed_in": "r²SCAN+rVV10", "starting_structure": "a calculated one from the Materials Project"}, "ground_state": {"method": "r²SCAN+rVV10", "program": "our DFT code", "energy_above_hull_meV_per_atom": 1, "magnetic_order": "none"}, "notes_on_the_results": {"notes": ["VASP then ran HSE06 on three of the defect's structures and on the perfect cell, with the atoms held. Those are the states that were stable in r²SCAN or might become so, and the hybrid hasn't tested any other charge. The valence-band top is the perfect cell's highest level, moved by r²SCAN's step from its k-point to the true top, and the gap of 1.6 eV is HSE06's by our DFT code. These values leave out spin–orbit coupling, which narrows the ground state's gap by 0.22 eV.", "The defect is neutral at every Fermi level, with no level found in the gap. No positive state was found to be stable in the gap. No negative state was found to be stable in the gap (though the crossing (0/−1) lies only 0.28 eV inside the conduction band).", "Counting from the valence-band top, the study from r²SCAN+rVV10's energies, in the same gap, has no level in the gap.", "At a charge of 0, it has 4 Sb at 2.89 Å, where Ga had 4 Sb at 2.65 Å."]}, "run_times": {"this_property": ["Our DFT code, r²SCAN single point, 2 runs (10 atoms): 7 s (36 k-points) and 18 s (200 k-points) on 4 vCPUs (Intel Xeon).", "Our DFT code, r²SCAN single point with band energies, 4 runs (10 atoms): from 9 s (36 k-points, bands at 10 k-points) to 20 s (36 k-points, bands at 62 k-points) on 4 vCPUs, summing to 60 s.", "Our DFT code, HSE06 single point with band energies (10 atoms, 64 k-points, bands at 3 k-points): 2.0 min on 16 vCPUs (AMD EPYC).", "Our DFT code, r²SCAN DFPT Γ-point phonons, permittivity and Born charges with their ground state (10 atoms, 64 k-points, 432-point k-mesh for the density and further k-points of its own for the field's response): 2.0 min on 16 vCPUs (AMD EPYC).", "pydefect, finite-size charge corrections, 29 runs: 2 to 3 s each on 4 vCPUs, summing to 62 s.", "Its runs, timed or not, include those on the perfect crystal, and the semilocal search for the defect's structures."]}}